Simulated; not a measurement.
{"formula": "CuS", "space_group": "P6_3/mmc", "property": "a structure, formation energy and energy above competing phases from up to four learned potentials", "method": {"name": "a look by learned potentials, starting from the crystal as relaxed in r²SCAN", "program": "UPET 0.3.1; MACE 0.3.16; ASE 3.30", "run_in": "the learned potential PET-MAD", "as_run": ["Learned potentials relaxed the crystal again, with its symmetry kept, so the structure and all values here come from their relaxations and not from DFT's. They give no moments and no gap. This is PET-MAD's structure."], "in_general": "Up to four learned potentials, and not DFT, relax the crystal, its elements and its likeliest competing phases: PET-MAD 1.6 and PET-OMATPES, which learned r²SCAN, and PET-OMat and MACE-MPA-0, which learned PBE. The first that suits it gives the values. None has dispersion or tells magnetic orders apart. For nine in ten dense, nonmagnetic crystals, volume was within 1% of r²SCAN's, and energy above competing phases within 25 meV per atom. ASE relaxes each structure, and our own scripts compare their energies. A gas is taken as a solid, with a fixed correction to r²SCAN's gas in the potentials that learned that functional."}, "notes": ["potential | learned from | space group | volume (Å³ per atom) | formation energy (eV per atom) | height above the lowest mixture (meV per atom) | height above the formula's lowest other listed structure (meV per atom)", "Fixed settings of the potentials' relaxations of a crystal and its competing phases, unless a run says otherwise: BFGS moves the atoms and the cell together, in steps of up to 0.15 Å, until the forces are under 0.003 eV/Å or ten energies in a row lie within 0.04 meV per atom. It stops after 300 steps, or fewer in a cell of over 20 atoms, and has then settled only if its energy moved by under 2 meV per atom in the last fifth of those steps."], "structure": {"cell": {"a": 3.771, "c": 16.34}, "sites": [["Cu", "2c", "1/3", "2/3", 0.25], ["Cu", "4f", "1/3", "2/3", 0.6071], ["S", "2d", "1/3", "2/3", 0.75], ["S", "4e", 0, 0, 0.0643]], "relaxed_in": "r²SCAN", "starting_structure": "a measured one from the Crystallography Open Database"}, "values": {"volume_in_a_learned_potential_at_its_own_relaxed_structure_in_Å³_per_atom": 16.79, "formation_energy_in_a_learned_potential_at_its_own_relaxed_structures_in_eV_per_atom": -0.27, "energy_above_competing_phases_in_a_learned_potential_at_its_own_relaxed_structures_in_meV_per_atom": 12}, "notes_on_the_results": {"notes": ["Learned potentials relaxed the crystal again, with its symmetry kept, so the structure and all values here come from their relaxations and not from DFT's. They give no moments and no gap. This is PET-MAD's structure.", "Relaxed CuS: space group P6_3/mmc, 12 atoms in the primitive cell, 16.79 Å³ per atom, 4.73 g/cm³", "{\"group\": \"P6_3/mmc\", \"cell\": {\"a\": 3.77, \"c\": 16.365}, \"sites\": [[\"Cu\", \"2c\", \"1/3\", \"2/3\", 0.25], [\"Cu\", \"4f\", \"1/3\", \"2/3\", 0.6068], [\"S\", \"2d\", \"1/3\", \"2/3\", 0.75], [\"S\", \"4e\", 0, 0, 0.0646]]}", "Neighbours: Cu1 has 3 S at 2.18 Å [CuS₃ trigonal plane]. Cu2 has 4 S (3 at 2.28 and 1 at 2.34 Å) [CuS₄ tetrahedron]. S1 has 5 Cu (3 at 2.18 and 2 at 2.34 Å). S2 has 1 S at 2.11 Å and 3 Cu at 2.28 Å. The shortest Cu–Cu distance is 3.20 Å.", "PET-MAD | r²SCAN | P6_3/mmc | 16.79 | −0.270 | −18 | 12", "PET-OMATPES | r²SCAN | P6_3/mmc | 16.72 | −0.283 | −24 | 9", "PET-OMat | PBE | P6_3/mmc | 17.10 | −0.183 | −19 | 13", "MACE-MPA-0 | PBE | P6_3/mmc | 17.13 | −0.194 | −27 | 6", "Each potential's energies are on its own scale. It relaxed the elements too, and the listed phases that were likeliest to compete: 7 compounds of other formulas and 2 other structures of this formula. In PET-MAD the energy above these competing phases is 12 meV per atom, which is the height above the lowest other listed structure.", "In PET-MAD and PET-OMATPES, the lowest mixture is 85% Cu₉S₈ (structure by analogy, space group R3m) and 15% CuS₂ (from the Materials Project, space group Pa-3), by atoms. In PET-OMat and MACE-MPA-0, it is 94% Cu₉S₈ (structure by analogy, space group R3m) and 6% elemental S (space group Fddd), by atoms. In each potential, the formula's lowest other listed structure is CuS (from our own calculations, space group R-3m).", "Relaxing the crystal took 8 steps in PET-MAD, 10 steps in PET-OMATPES (from PET-MAD's result), 10 steps in PET-OMat and 10 steps in MACE-MPA-0."]}, "run_times": {"this_calculation": ["The learned potentials MACE-MPA-0, PET-MAD, PET-OMat and PET-OMATPES, relaxation in each, 15 runs: from 19 s (12 atoms) to 1.9 min (32 atoms) on 4 vCPUs, summing to 8.5 min."]}}